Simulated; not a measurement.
{"title": "A matched pair for the selective deposition of HfO₂: Hf(NO₃)₄, with no inhibitor, on oxidised Co and on SiO₂", "precursor": "Hf(NO₃)₄ [tetrakis(nitrato)hafnium]", "series": ["Selective deposition: Hf(NO₃)₄ [tetrakis(nitrato)hafnium], with no inhibitor, on two surfaces. The first is each member in turn, and the second is amorphous SiO₂ with 4.1 OH per nm²", "Selective deposition: each precursor, with no inhibitor, on two surfaces. The first is wurtzite CoO(0001) with 5.7 bridging OH per nm² (a model of cobalt's native oxide), and the second is amorphous SiO₂ with 4.1 OH per nm²"], "method": "Plane-wave PAW DFT, on periodic slabs. Learned potentials quenched any glass and proposed the poses and paths, and r²SCAN+rVV10 refined the lowest, so it gives the structures, bond lengths and charges. The other functionals' energies are single points on those structures, with hybrids only where the slab has a gap. A lower pose or path may exist, and only a few sorts of first reaction were searched.", "known_errors": "Such calculations failed our test of whether they predict a measured selectivity. A kinetic rule, which we fixed beforehand, turned their energies into a call of growth on one surface, on the other, or with no selectivity. It was right for 22 of 50 published cases (44%), where always saying “no selectivity” is right for 25. Of the 25 selective cases it got 6 and had 3 backwards, and it called 9 of the other 25 selective. Where all the functionals agreed it was right for 19 of 38. On 24 further cases it got 11, as does that same guess. This tests the slabs, the energies and that rule together, and says nothing of any one energy's accuracy. The simpler comparisons of rates that are given here weren't tested themselves, and neither they nor the methods' agreement should be read as a forecast of whether or where a film grows. Each surface is one small, ideal patch, which is taken to stay as it is. A rate is that of the most reactive site that was found, however scarce, so a face with few such sites can seem as reactive as one with many. Steps, grain boundaries, dirt, later reactions, the precursor's decomposition in the gas and the growth of nuclei are left out, so a ratio of first steps' rates isn't a film's selectivity. This method's transition states missed our check against measurements: r²SCAN+rVV10 put 18 of 19, mostly of small molecules on silicon and metals, lower against the gas than experiments do, and was off by 0.38 eV on average (76% of their mean size, or 3.7 decades in a rate at 250 °C), and rev-vdW-DF2 by 0.30 eV (59%). A second check judged r²SCAN+rVV10's mean errors by pass marks that we fixed beforehand. Its measurements are mostly of small molecules, and its desorptions mostly of weakly bound ones, near 200 K. The 55 free-energy barriers to desorption from metals were 22% off, mostly too high, which passes, but is no better than guessing one value for all (rev-vdW-DF2 was 30% off, mostly too low, and misses). Without Au and Ag r²SCAN+rVV10's error is 32%, which would miss. The 31 on bare oxides and graphite were 18% off, which passes (rev-vdW-DF2 was 29% off, and misses). The 20 prefactors of desorption were 1.5 decades off, mostly too high, which only just passes, but is no better than guessing one value for all. The 16 free-energy barriers to a first reaction on metals were 26% off, mostly too low, which misses (rev-vdW-DF2 was 26% off, mostly too low, and misses). The 14 free-energy barriers to a layer's decomposition on metals were 51% off, mostly too high, which misses, and is no better than guessing one value for all (rev-vdW-DF2 was 50% off, and misses). The worst was four times too high, in a perfect layer that left its fragments no free site, and 3 more layers gave no value. The 10 chances that a precursor reacts at a collision were 4.2 decades off, too high in 8, which misses, and is no better than guessing one value for all (rev-vdW-DF2 was 4.0 decades off, too high in 8, and misses). About half of those references are our estimates from the dose that saturates a face, whereas the calculation is for its best site. The 12 chances that H₂ or CH₄ reacts at a collision with a metal were 1.6 decades off, too high in 12, which passes (rev-vdW-DF2 was 1.0 decades off, too high in 10, and passes). The 43 full layers' densities were 27% off, which misses. On metals the outcome was right for 42 of 43 molecules that react on heating, and 18 of 27 that leave whole, which misses. Another 5 of its slowest cases hadn't ended. No rate was checked for a precursor of Mo, Ru or Hf, on a native oxide, or for any precursor on a layer. On the cobalt oxide, rev-vdW-DF2 and optB88-vdW nearly close the slab's gap (to 0.1 and 0.2 eV, against 0.9 in r²SCAN+rVV10 and 2.6 in HSE06-D3(BJ)), so their values there deserve less trust. For two layers' loss by heat they put the products 0.4 to 1.1 eV (18 to 36%) below r²SCAN+rVV10's, where HSE06-D3(BJ) put them 0.3 eV above. The SiO₂ slab isn't in its lowest form. The values here count from the slab as it was prepared, unless they say otherwise.", "definitions": "Energies are electronic ones, in eV, with no zero-point term. A binding energy, a top and a reaction energy count from the surface and the molecule apart, and are negative where they lie lower. A reaction's top is its highest saddle, or what stands in for one, and its products may lie higher still. Its barrier is that top above the whole molecule's bound state, as it's given. No barrier was searched between that state and the gas or a path's start, so the desorption barrier is taken as the binding's size. A reaction's values are those of the site where its path was followed, and its product may lie lower at another. A table of the fastest reaction's rates takes each method's own fastest at each temperature. A star marks what is bound to the surface, and ·H a molecule or ligand that has taken up a hydrogen.", "rates": {"about": "Rates are by transition-state theory, from each named method's energies on r²SCAN+rVV10's structures, with a value for each temperature. The spread is the range of the methods' logarithms. rev-vdW-DF2 and optB88-vdW are close kin, so their agreement shows little. Gases are ideal, with their translation, rigid rotation, symmetry number and spin. Calculated vibrations are r²SCAN+rVV10's harmonic ones, of the whole molecule and of the surface's light atoms that it engages. A small imaginary one counts as real, and any under 50 cm⁻¹ is raised to that. Estimated vibrations come from a rule of ours, which turns a gas's rigid motions into soft vibrations and is fitted to calculated ones, so their prefactors are only typical ones. On 919 calculated states, most of them outside that fit, it misses the free energy's thermal part by 12% on average (about 13-fold in a rate at 280 °C), and by far more with bulky ligands, so it's shifted to match a like calculated state where there is one. Every site is taken to cover 0.2 nm², to match the calculated one, to ignore its neighbours and to trap each molecule that strikes it while it's empty. Desorption follows from that by detailed balance. “At once” marks a constant over kT/h, about 10¹³ s⁻¹, where this theory fails and no spread is given. A reaction's rate is how fast an unreacted site is converted for good, if that were its only reaction. A product can fall back until its by-product leaves, or until a further step uses it up, which is assumed to take a second. Only the time that a site spends unreacted is counted, so a rate can exceed that step's. The rate includes the wait for a molecule, so it can't exceed the collisions, and methods that all reach that limit may still differ on the barrier. Tunnelling, other conformers and a weakly bound molecule's free gliding are left out, so the spread isn't the whole error. These are single steps on an ideal face, and not rates of growth.", "celsius": [150, 250, 350], "pressures_Pa": {"precursor": 10}}, "surfaces": {"oxidised Co": {"is": "wurtzite CoO(0001) with 5.7 bridging OH per nm² (a model of cobalt's native oxide)", "note": "A real native oxide is disordered, has the metal beneath it, and is closer to Co(OH)₂ and rock-salt CoO, whose Co has six bonds. Wurtzite stands in for those because a rock-salt slab had several orbital states within about 0.1 eV, between which repeated runs differed. No Hubbard U is applied to Co.", "slab's_band_edges_from_the_vacuum_eV": {"r²SCAN+rVV10": {"highest_filled": -4.19, "lowest_empty": -3.25}, "HSE06-D3(BJ)": {"highest_filled": -5.26, "lowest_empty": -2.65}}}, "SiO₂": {"is": "amorphous SiO₂ with 4.1 OH per nm²", "note": "This is one patch of 1.5 nm² of one glass, whose sites differ from each other and from other patches'. It has strained small rings, and hollows about 5 Å deep.", "slab's_band_edges_from_the_vacuum_eV": {"r²SCAN+rVV10": {"highest_filled": -8.15, "lowest_empty": -1.93}, "HSE06-D3(BJ)": {"highest_filled": -9.09, "lowest_empty": -1.75}}}}, "precursor_on_the_clean_surfaces": {"oxidised Co": {"cell": "1.40 nm², 120 atoms before the gas, 1×1 k-points and 540 eV", "doubts": ["Some of these results are doubtful; see the notes after them."], "whole_molecule": {"held_by": "1 bond between its Hf and the face's O, 2 bonds between its O and the face's Co and 1 hydrogen bond between its O and the face's H", "shortest_distances_Å": {"its Hf to the face's O": 1.87, "its O to the face's Co": 2.04, "its O to the face's H": 2.18}, "its_most_stretched_bond": "Hf–O, by 48%", "bader_charge_of_the_bound_molecule_e": -0.53, "binding_energy_eV": {"r²SCAN+rVV10": -2.87, "rev-vdW-DF2": -2.36, "optB88-vdW": -2.73, "HSE06-D3(BJ)": -2.77, "spread": "0.51 eV (18%)"}, "vibrations": "calculated", "desorption": {"log10_prefactor_per_second_at_250_C": 18.3, "log10_rate_constant_per_second": {"r²SCAN+rVV10": [-14.9, -8.5, -4.2], "rev-vdW-DF2": [-8.8, -3.6, -0.1], "optB88-vdW": [-13.1, -7.1, -3.0], "HSE06-D3(BJ)": [-13.6, -7.5, -3.4], "spread": [6.1, 4.9, 4.1]}}}, "fastest_reaction_by_r²SCAN+rVV10_at_250_C": {"equation": "Hf(NO₃)₄ → Hf(NO₃)₃* + NO₃*", "doubts": ["Some of these results are doubtful; see the notes after them."], "sort": "scission of its Hf–NO₃ bond", "lengths_at_its_top_Å": {"Hf–O, parting": 2.24, "Hf–O, forming": 2.08, "O–Co, forming": 2.37}, "bader_charge_of_the_gas's_atoms_at_its_end_e": -0.39, "barrier_eV": {"rev-vdW-DF2": 0.81, "optB88-vdW": 0.82, "HSE06-D3(BJ)": 0.91}, "top_eV": {"r²SCAN+rVV10": -2.13, "rev-vdW-DF2": -1.56, "optB88-vdW": -1.91, "HSE06-D3(BJ)": -1.86, "spread": "0.57 eV (27%)"}, "reaction_energy_eV": {"r²SCAN+rVV10": -3.25, "rev-vdW-DF2": -2.63, "optB88-vdW": -2.99, "HSE06-D3(BJ)": -3.17, "spread": "0.62 eV (19%)"}, "vibrations": "calculated", "log10_prefactor_per_second_at_250_C": 11.2, "notes_on_the_results": {"doubts": ["Another proposed path, which might be lower, came to nothing in DFT."]}}, "log10_rate_of_the_fastest_reaction_per_site_per_second": {"r²SCAN+rVV10": [2.3, 3.4, 3.0], "rev-vdW-DF2": [1.5, 2.6, 2.2], "optB88-vdW": [1.4, 2.5, 2.2], "HSE06-D3(BJ)": [0.3, 2.4, 3.1], "spread": [2.0, 1.0, 0.9]}, "other_reactions": [{"equation": "O–H* + Hf(NO₃)₄ → O–Hf(NO₃)₃* + HNO₃", "doubts": ["Some of these results are doubtful; see the notes after them."], "r²SCAN+rVV10": {"top_eV": -1.62, "reaction_energy_with_the_by_product_in_the_gas_eV": -1.43}, "notes_on_the_results": {"doubts": ["Another proposed path, which might be lower, came to nothing in DFT."]}}], "notes_on_the_results": {"doubts": ["The face has rearranged under the bound molecule, in that 2 of its Co–O and 1 of its O–H bonds parted. The binding includes that, and no barrier to it was searched for.", "The bound molecule has a bond far longer than in the gas (Hf–O, by 48%), so it's only loosely called whole. Its binding, and the barriers that count from it, are those of a molecule that has already opened or partly come apart."]}}, "SiO₂": {"cell": "1.45 nm², 101 atoms before the gas, 1×1 k-points and 540 eV", "whole_molecule": {"held_by": "1 bond between its Hf and the face's O and 2 hydrogen bonds between its O and the face's H", "shortest_distances_Å": {"its Hf to the face's O": 2.3, "its O to the face's H": 1.88}, "its_most_stretched_bond": "Hf–O, by 8%", "bader_charge_of_the_bound_molecule_e": -0.08, "binding_energy_eV": {"r²SCAN+rVV10": -1.58, "rev-vdW-DF2": -1.32, "optB88-vdW": -1.7, "HSE06-D3(BJ)": -1.44, "ωB97M-V": -1.6, "spread": "0.38 eV (24%)"}, "vibrations": "calculated", "desorption": {"log10_prefactor_per_second_at_250_C": 20.7, "log10_rate_constant_per_second": {"r²SCAN+rVV10": [3.1, 6.4, 8.7], "rev-vdW-DF2": [6.2, 9.0, 10.8], "optB88-vdW": [1.6, 5.3, 7.7], "HSE06-D3(BJ)": [4.7, 7.8, 9.8], "ωB97M-V": [2.8, 6.3, 8.6], "spread": [4.6, 3.7, 3.1]}}}, "fastest_reaction_by_r²SCAN+rVV10_at_250_C": {"equation": "O–H* + Hf(NO₃)₄ → O–Hf(NO₃)₃* + HNO₃", "sort": "exchange of its NO₃ with the face's O–H", "lengths_at_its_top_Å": {"O–H, parting": 0.97, "H–O, forming": 2.13, "Hf–O, forming": 2.3}, "barrier_eV": {"r²SCAN+rVV10": 1.09, "rev-vdW-DF2": 1.07, "optB88-vdW": 1.18, "HSE06-D3(BJ)": 1.09, "ωB97M-V": 1.05, "spread": "0.13 eV (12%)"}, "top_eV": {"r²SCAN+rVV10": -0.49, "rev-vdW-DF2": -0.25, "optB88-vdW": -0.52, "HSE06-D3(BJ)": -0.35, "ωB97M-V": -0.55, "spread": "0.30 eV (61%)"}, "reaction_energy_with_the_by_product_in_the_gas_eV": {"r²SCAN+rVV10": -0.33, "rev-vdW-DF2": -0.19, "optB88-vdW": -0.35, "HSE06-D3(BJ)": -0.32, "ωB97M-V": -0.33, "spread": "0.16 eV (48%)"}, "the_same_with_the_product_settled_to_a_lower_form_which_the_rates_do_not_use_eV": {"r²SCAN+rVV10": -0.5, "rev-vdW-DF2": -0.39, "optB88-vdW": -0.57, "HSE06-D3(BJ)": -0.51, "ωB97M-V": -0.5, "spread": "0.18 eV (36%)"}, "desorption_barrier_of_the_by_product_eV": {"r²SCAN+rVV10": 0.69, "rev-vdW-DF2": 0.54, "optB88-vdW": 0.64, "HSE06-D3(BJ)": 0.54, "ωB97M-V": 0.65, "spread": "0.15 eV (22%)"}, "vibrations": "calculated", "log10_prefactor_per_second_at_250_C": 14.6}, "log10_rate_of_the_fastest_reaction_per_site_per_second": {"r²SCAN+rVV10": [1.3, 1.4, 0.9], "rev-vdW-DF2": [-0.6, -0.9, -1.2], "optB88-vdW": [0.1, 1.6, 1.0], "HSE06-D3(BJ)": [0.6, 0.1, -0.3], "ωB97M-V": [1.8, 2.0, 1.3], "spread": [2.4, 2.9, 2.5]}}}, "comparison": {"about": "These are calculated steps on ideal slabs, and no forecast of whether or where a film grows, even where the methods agree. A rule that we built on such steps called 22 of 50 published cases of selective deposition rightly (44%), where always saying “no selectivity” gets 25. What follows comes from the same states as the rates above. The precursor's uptake is how often an empty site gains it for at least a second. Where the bound molecule stays that long, every collision is assumed to count, less any that a calculated saddle before that state turns back. Otherwise it's the collisions times the chance of its likeliest reaction that leaves its central atom there. It has a range where a product can fall back or carry that atom off, or where the whole molecule, if it ignored its neighbours, would fill most sites but leaves within a second, as the further step that uses that state up takes a second or no time. Where r²SCAN+rVV10 has a by-product leave within that second, its calculated exit is the further step, and gives no range.", "log10_of_the_precursor's_uptake_on_oxidised Co_over_that_on_SiO₂": {"r²SCAN+rVV10": ["0.0 to 1.8", 2.6, 3.2], "rev-vdW-DF2": [4.7, 5.0, 5.2], "optB88-vdW": ["0.0 to 1.5", 2.4, 3.0], "HSE06-D3(BJ)": [3.4, 4.0, 4.3], "spread": [4.7, 2.6, 2.2]}, "at_250_C": "By r²SCAN+rVV10, on oxidised Co the precursor binds by 2.9 eV and stays, and is assumed to be taken up at every collision, which is an upper limit, as any barrier on its way in is left out. On oxidised Co its bound state already has a bond far longer than in the gas, and so is partly reacted. On oxidised Co the face has to rearrange to reach its bound state. On SiO₂ the precursor is taken up by reacting (O–H* + Hf(NO₃)₄ → O–Hf(NO₃)₃* + HNO₃), at about 10^1 s⁻¹. Its calculated uptake is at least tenfold faster on oxidised Co by all 4 methods. It's over 1 s⁻¹ on both by r²SCAN+rVV10, optB88-vdW and HSE06-D3(BJ)."}, "run_times": {"about": "Measured hours of all the calculations that this pair draws on, most of which other records share. A card is a GPU.", "programs": ["dft", "dft", "PET-MAD-S 1.6.0", "PET-OMat-S 1.0.0", "simple-dftd3 1.7"], "r²SCAN+rVV10": {"core_hours": 1772.71, "card_hours": 0.19}, "rev-vdW-DF2": {"core_hours": 33.02}, "optB88-vdW": {"core_hours": 23.62}, "HSE06-D3(BJ)": {"core_hours": 103.04, "card_hours": 0.05}, "ωB97M-V": {"core_hours": 9.36, "card_hours": 0.1}, "searches, and other runs": {"core_hours": 188.11, "card_hours": 0.21}}}